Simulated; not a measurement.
{"formula": "Ca2Ni3ZnP4", "space_group": "P-4m2", "property": "relaxed structure and formation energy", "method": {"name": "r²SCAN", "program": "dft", "known_error": "On compounds other than oxides and halides in our tests, it missed measured formation enthalpies by 0.06 eV per atom and volumes by 1.6% on average. Its competing phases and elements may have used any of our builds. Put on one zero, their energies agreed within 0.13 meV per atom in nine of ten, but about one magnetic run in fifty ended in another state."}, "notes": ["A learned potential took the relaxation's first steps, and DFT finished it. No distortion of lower symmetry was looked for, except any that an order of spins or orbitals brings, so the crystal may be unstable against one.", "The hull is built from a list of measured and predicted phases of these elements, in the same method. Most of those were relaxed by a learned potential and then loosely by DFT, which in a few left the potential's cell as it was.", "In our tests the cohesive energies of 22 transition metals missed by 0.4 eV per atom on average, and a compound carries its elements' errors in proportion.", "The states at the Fermi level are averaged over about 0.1 eV.", "A label such as Ni1 counts that element's sites, in the structure's order.", "Our list of phases has no other structure of this formula, so none was compared."], "values": {"formation_energy_eV_per_atom": -0.823, "energy_above_hull_meV_per_atom": 84, "cohesive_energy_eV_per_atom": 4.14, "band_gap_eV": 0.0, "states_at_fermi_level_per_eV_per_atom": 0.31, "unenhanced_sommerfeld_coefficient_mJ_per_K2_per_mol_of_atoms": 0.72, "density_g_per_cm3": 4.94, "volume_Å3_per_atom": 14.96, "magnetic_order": "none", "dimensions_of_bonding": 3, "is_polar": false, "nearest_neighbours_Å": {"Ni–P": 2.26, "Zn–P": 2.41, "Ca–P": 3.02}, "neighbours": {"Ca": "8 P at 3.02 Å", "Ni1": "4 P at 2.41 Å and 4 Zn at 2.81 Å [NiP₄ tetrahedron]", "Ni2": "5 P (4 at 2.26 and 1 at 2.29 Å) [distorted NiP₅ square pyramid]", "Zn": "4 P at 2.41 Å and 4 Ni at 2.81 Å [ZnP₄ tetrahedron]", "P1 and P2": "4 Ni at 2.26 Å and 4 Ca at 3.02 Å", "P3": "3 Ni (1 at 2.29 and 2 at 2.41 Å), 2 Zn at 2.41 Å and 4 Ca at 3.02 Å"}, "shortest_distances_of_other_pairs_Å": {"Ca–Ni": 3.05, "Ca–Zn": 3.16, "Ni–Ni": 3.54, "Ca–Ca": 3.98, "Zn–Zn": 3.98}, "lowest_mixture_of_other_formulas": [{"formula": "CaNi2P2", "space_group": "I4/mmm", "share_of_atoms": 0.75, "formation_energy_eV_per_atom": -0.927, "structure_is_from": "the Materials Project"}, {"formula": "CaZn2P2", "space_group": "P-3m1", "share_of_atoms": 0.25, "formation_energy_eV_per_atom": -0.847, "structure_is_from": "the Materials Project"}], "energy_above_that_mixture_meV_per_atom": 84}, "structure": {"cell": {"a": 3.978, "c": 9.456}, "sites": [["Ca", "2g", 0, 0.5, 0.2604], ["Ni", "1a", 0, 0, 0], ["Ni", "2g", 0, 0.5, 0.6137], ["Zn", "1b", 0.5, 0.5, 0], ["P", "1c", 0.5, 0.5, 0.5], ["P", "1d", 0, 0, 0.5], ["P", "2g", 0, 0.5, 0.8557]], "relaxed_in": "r²SCAN", "before_relaxation": {"source": "a calculated one from the Alexandria database", "space_group": "P-4m2", "cell": {"a": 4.002, "c": 9.535}, "sites": [["Ca", "2g", 0, 0.5, 0.2603], ["Ni", "1a", 0, 0, 0], ["Ni", "2g", 0, 0.5, 0.6152], ["Zn", "1b", 0.5, 0.5, 0], ["P", "1c", 0.5, 0.5, 0.5], ["P", "1d", 0, 0, 0.5], ["P", "2g", 0, 0.5, 0.8551]]}}, "notes_on_the_results": {"notes": ["Through its 8 P, Ca shares faces with 4 Ca and 5 Ni, edges with 4 Ca, 2 Ni and 2 Zn, and corners with 4 Ca, 8 Ni and 4 Zn. Through its 4 P, Ni1 shares edges with 4 Ca and 4 Zn, and corners with 8 Ca and 8 Ni (Ni–P–Ni 111 to 124°). Through its 5 P, Ni2 shares faces with 5 Ca, edges with 4 Ni, and corners with 4 Ca, 6 Ni (Ni–P–Ni 123 to 124°) and 2 Zn. Through its 4 P, Zn shares edges with 4 Ca and 4 Ni, and corners with 8 Ca, 4 Ni and 4 Zn (Zn–P–Zn 111°).", "The formation energy is relative to fcc Ca, ferromagnetic fcc Ni, hcp Zn and black P (measured enthalpies usually start from red P or else from white P, which lies higher).", "No lower state came from starting with parallel or opposed spins."]}, "run_times": {"relaxation_and_ground_state": ["The learned potential PET-OMat, first guess at the structure, which DFT may not use (10 atoms): 10 s on 4 vCPUs (Intel Xeon).", "r²SCAN single point, 6 runs (10 atoms): from 18 s (256 k-points, spin-polarised, light settings) to 33 s (588 k-points) on 4 vCPUs (Intel Xeon), summing to 2.4 min.", "r²SCAN single point, 3 runs (20 atoms, 128 k-points, spin-polarised, light settings): 7 to 52 s each on 16 vCPUs, summing to 73 s.", "r²SCAN relaxation (10 atoms, 256 k-points, 5 steps): 23 s on 4 vCPUs (Intel Xeon).", "r²SCAN single point with band energies (10 atoms, 294 k-points, bands at 156 k-points): 7 s on 16 vCPUs (AMD EPYC).", "Together these used 33 vCPU-minutes."]}}